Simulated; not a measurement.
{"formula": "Zr4CoP", "space_group": "P4/mcc", "property": "surface energy and work function", "of": {"face": "(1 0 0)", "terminations": ["P, with Zr at 1.08 Å beneath it as cut", "Zr, with Zr at 1.09 Å and Co at 2.11 Å beneath it as cut"]}, "method": {"name": "r²SCAN on a slab", "program": "dft", "known_error": "In our r²SCAN tests, work functions were 0.2 eV too low on average and up to 0.7 (37 faces of 16 crystals), and five elements' mean surface energies within 21% of measurement; compounds' are untested."}, "notes": ["The surface stress is rough: in our test on one face of a metal, it went from 0.8 to 1.9 N/m with the mesh and the thickness.", "The cut breaks 28.7 Zr–Zr (2.97 to 3.48 Å) and 22.9 Zr–P (2.79 Å) bonds per nm², for the two new faces together.", "The slab's two sides differ, so its energy and stress are their means, and any pair of numbers is in the order of the terminations.", "The slab is bare and stoichiometric. A learned potential (PET-OMat) chose its cut and starting positions, from which r²SCAN relaxed it, with its middle held. A reconstruction may have been missed, and no other thickness was tried.", "The remaining notes are on the crystal's structure and ground state.", "r²SCAN puts the magnetic metals Cr, Fe and Co too low in energy beside many of their compounds, so one that has been made can seem unstable, most of all where that element is among its competing phases."], "caution": "Some of these results are doubtful; see the notes after them.", "values": {"mean_surface_energy_J_per_m2": 1.82, "work_function_eV": [4.5, 3.48], "mean_tensile_surface_stress_averaged_over_directions_N_per_m": 0.8, "outer_atoms_move_out_from_slab_middle_A": [{"P": -0.18}, {"Zr": -0.12}]}, "structure": {"cell": {"a": 6.387, "c": 5.46}, "sites": [["Zr", "8m", 0.1592, 0.3307, 0], ["Co", "2a", 0, 0, 0.25], ["P", "2c", 0.5, 0.5, 0.25]], "relaxed_in": "r²SCAN", "starting_structure": "a calculated one from the Materials Project", "slab": {"atoms": 24, "thickness_A": 12.8, "surface_cell": {"a": 5.46, "b": 6.39, "gamma": 90.0}}}, "ground_state": {"method": "r²SCAN", "program": "dft", "energy_above_hull_meV_per_atom": 117, "magnetic_order": "ferrimagnetic", "kind_of_order_is_decided_in_this_method": false}, "notes_on_the_results": {"notes": ["Those differ slightly, which adds to the error of any difference between the runs, and can by itself fail a check.", "The slab loses the crystal's weak moments, of up to 0.28 μB, so its energy is counted from the crystal without them. A run can lose moments even where they would lower its energy, so a slab with moments may be lower.", "Another cut of this face gives 1.59 J/m².", "The remaining notes are on the crystal's structure and ground state.", "The magnetic order is undecided, since the lowest states are too close to rank with confidence. DFT often gives a metal weak moments that the real one lacks, so this one's may not be real."]}, "run_times": {"this_property": ["The learned potential PET-OMat, first guess at the structure, which DFT may not use (12 atoms): 11 s on 4 vCPUs (Intel Xeon).", "The learned potential PET-OMat, screening and relaxations of candidate slabs, 4 runs (at most 96 atoms): from 34 s (1 face) to 2.2 min (13 faces) on 16 vCPUs, summing to 4.6 min.", "r²SCAN relaxation in a fixed cell, 6 runs (spin-polarised, cell with vacuum): from 1.7 min (24 atoms, 42 k-points, 6 steps) to 15 min (48 atoms, 18 k-points, 10 steps) on 16 vCPUs, summing to 38 min.", "r²SCAN single point, 14 runs: from 32 s (12 atoms, 990 k-points) to 6.5 min (36 atoms, 63 k-points, spin-polarised, cell with vacuum) on 16 vCPUs, summing to 28 min.", "r²SCAN relaxation in a fixed cell, with its SCF unconverged (24 atoms, 36 k-points, spin-polarised, cell with vacuum): 5.0 min on 16 vCPUs (AMD EPYC).", "r²SCAN relaxation in a fixed cell (24 atoms, 36 k-points, spin-polarised, cell with vacuum, 6 steps): 28 min on 16 vCPUs (AMD EPYC).", "Together these used 28 vCPU-hours.", "These runs were for 5 cuts of its faces together."]}}